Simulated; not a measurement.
{"formula": "Zr5Sn2Si2", "space_group": "Cmce", "property": "plasma frequency and Fermi velocity", "method": {"name": "r²SCAN", "program": "The DFT code and BoltzTraP2 26.3.1", "known_error": "In our tests on 28 metals, its plasma frequencies missed the measured ones by 13% in the median and were mostly too high, most of all in the magnets Fe and FeSn, at 1.7 and 2.6 times the measured."}, "notes": ["BoltzTraP2 interpolated the bands from 682 irreducible k-points. The sums over the Fermi surface are at 300 K, without spin–orbit coupling. The plasma frequency is Drude's, unscreened. All electrons are taken to have one mean free path λ, which isn't calculated. Correlations that make electrons heavier are left out."], "values": {"plasma_frequency_eV": 2.79, "rms_fermi_velocity_1e5_m_per_s": 3.27, "resistivity_times_mean_free_path_1e-16_ohm_m2": 21.8, "lowest_plasma_frequency_eV": 1.93, "highest_plasma_frequency_eV": 3.13, "resistivity_times_mean_free_path_along_best_axis_1e-16_ohm_m2": 17.3, "resistivity_times_mean_free_path_along_worst_axis_1e-16_ohm_m2": 41.2}, "structure": {"cell": {"a": 14.348, "b": 7.302, "c": 7.202}, "sites": [["Zr", "4a", 0, 0, 0], ["Zr", "16g", 0.1228, 0.1708, 0.3277], ["Sn", "8d", 0.2137, 0, 0], ["Si", "8f", 0, 0.1227, 0.6227]], "relaxed_in": "r²SCAN", "starting_structure": "a calculated one from the Alexandria database"}, "ground_state": {"method": "r²SCAN", "program": "dft", "energy_above_hull_meV_per_atom": 64, "magnetic_order": "none"}, "notes_on_the_results": {"notes": ["The plasma frequency is 3.13 eV along c, 3.13 along b and 1.93 along a, with a root mean square of 2.79. On their own k-mesh, these sums have 0.58 states per eV and atom at the Fermi level.", "The resistivity times λ is 17.3 × 10⁻¹⁶ Ω m² along b, 18.0 along c and 41.2 along a, with a harmonic mean of 21.8."]}, "run_times": {"this_property": ["r²SCAN single point with band energies, 7 runs (18 atoms, 128 k-points): from 8 s (bands at 42 k-points) to 55 s (bands at 682 k-points) on 16 vCPUs, summing to 4.0 min.", "BoltzTraP2, band interpolation and Boltzmann transport, 4 runs (18 atoms, 9 bands): from 3 s (42 irreducible k-points) to 5 s (682 irreducible k-points) on 4 vCPUs (AMD EPYC), summing to 15 s.", "Together these used 64 vCPU-minutes."]}}